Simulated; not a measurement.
{"formula": "SnO2", "space_group": "Pa-3", "property": "band gap under pressure", "method": {"name": "r²SCAN, from cells of slightly less and more volume with the shape and atoms relaxed, at 0 K", "program": "dft", "known_error": "In our tests of r²SCAN on nine mostly stiff crystals without moments, the gap's dE/d ln V was on average 1.0 eV from the measured one and its dE/dP 7 meV per GPa, though a soft crystal's error per GPa can be many times that."}, "notes": ["The slopes leave out spin–orbit coupling, which can change them.", "The remaining notes are on the crystal's structure and ground state.", "The gap of an oxide of Zn, Cd, In or tetravalent Sn in r²SCAN is often half the real one."], "structure": {"cell": {"a": 5.101}, "sites": [["Sn", "4a", 0, 0, 0], ["O", "8c", 0.3397, 0.3397, 0.3397]], "relaxed_in": "r²SCAN", "starting_structure": "a calculated one from the Materials Project"}, "values": {"gap_slope_with_pressure_meV_per_GPa": 49.4, "gap_slope_with_log_volume_eV": -11.3, "least_direct_gap_slope_with_log_volume_eV": -11.7, "hydrostatic_bulk_modulus_GPa": 230}, "measured": ["Measured: bulk modulus 246 GPa (powder, multi-anvil X-ray diffraction).", "Measured: bulk modulus 252 GPa (powder, multi-anvil X-ray diffraction)."], "ground_state": {"method": "r²SCAN", "program": "dft", "energy_above_hull_meV_per_atom": 99, "band_gap_eV": 1.59, "band_gap_with_spin_orbit_eV": 1.6, "magnetic_order": "none"}, "notes_on_the_results": {"notes": ["With 2% less and more volume (steps of 0.02 in ln V), and the shape and atoms relaxed, the pressure changes by +4.80 and −4.38 GPa, which is a bulk modulus of 230 GPa.", "The r²SCAN gap changes by +229 meV when squeezed and by −224 meV when stretched, so dE/d ln V is −11.34 eV and dE/dP is 49.4 meV per GPa.", "The least direct gap changes by +236 meV when squeezed and by −231 meV when stretched, so its dE/d ln V is −11.68 eV and its dE/dP is 50.9 meV per GPa.", "The remaining notes are on the crystal's structure and ground state.", "The crystal lies 99 meV per atom above another structure of this formula, one from the Materials Project in space group P4_2/mnm."]}, "run_times": {"this_property": ["r²SCAN relaxation in a fixed cell, 3 runs (12 atoms, 250 k-points): from 4 s (1 step) to 10 s (3 steps) on 4 vCPUs (AMD EPYC), summing to 20 s.", "r²SCAN single point with band energies, 3 runs (12 atoms, 5×5×5 k-mesh, bands at 17 k-points): 3 s each on 4 vCPUs (AMD EPYC), summing to 9 s.", "Together these used 1.9 vCPU-minutes."]}}